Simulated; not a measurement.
{"formula": "ZrCr2", "space_group": "Cmcm", "property": "phonon spectrum", "method": {"name": "harmonic phonons by finite displacements in r²SCAN", "program": "The DFT code for the forces and phonopy 4.13 for the interpolation, with our own scripts for the force constants and sums", "known_error": "In our tests on crystals that r²SCAN makes magnetic metals, the highest optical frequency at Γ, without any longitudinal shift, was typically 4% from the measured one and at worst 19% (12 crystals), but it gave a stable ferromagnet (hcp Co) a large imaginary mode in two programs."}, "notes": ["The force constants are from frozen waves at 8 distinct wavevectors, on a superlattice that is at least 10 Å across.", "The electrons are smeared by 0.15 eV, which weakens any anomaly that comes from the Fermi surface.", "The sums over the modes are given whether or not the crystal survives to each temperature, and leave out anharmonicity, thermal expansion, the electrons' part and the spins' part.", "The forces are those of its calculated ferrimagnetic order at 0 K.", "The k-points can move a metal's low modes far: in our tests a denser mesh raised one by half in one metal, and made a large imaginary one real in another.", "An instability that the Fermi surface causes between the calculated wavevectors could be missed, as could a weak one to a uniform strain.", "The Debye temperature is that of a Debye spectrum with the same mean frequency, and can lie far from the usual one, which rests on the sound waves.", "The dispersion's lines are in the reciprocal axes of the conventional cell, and run from Γ up to the wave that doubles the primitive cell. A point with * is interpolated, which is least sure for the lowest branches, and can make a real mode imaginary.", "Wavevectors q are in the reciprocal axes of the conventional cell. After ≡ comes the shortest equivalent one.", "The remaining notes are on the crystal's structure and ground state.", "A real form can lie above another if it is made at high pressure or temperature. DFT can also misrank two forms, as r²SCAN puts rutile above anatase, and hcp Co above bcc.", "r²SCAN puts the magnetic metals Cr, Fe and Co too low in energy beside many of their compounds, so one that has been made can seem unstable, most of all where that element is among its competing phases.", "r²SCAN can give a metal moments that are too large, or that the real one lacks, and can choose the wrong order.", "r²SCAN's large moments on Cr made several metals' volumes over 5% too large in our tests."], "caution": "The crystal's structure or ground state is in some doubt; see the notes after the results.", "structure": {"cell": {"a": 5.4, "b": 8.618, "c": 8.578}, "sites": [["Zr", "8f", 0, 0.3322, 0.0627], ["Cr", "4a", 0, 0, 0], ["Cr", "4c", 0, 0.8193, 0.25], ["Cr", "8g", 0.2493, 0.077, 0.25]], "relaxed_in": "r²SCAN", "starting_structure": "a measured one from the Crystallography Open Database"}, "values": {"has_imaginary_modes": false, "highest_frequency_cm-1": 311, "optical_frequencies_at_gamma_cm-1": [96, 96, 100, 113, 132, 133, 148, 152, 160, 161, 161, 165, 172, 172, 177, 178, 178, 184, 184, 184, 188, 193, 195, 199, 207, 211, 211, 216, 233, 243, 267, 299, 311], "frequencies_at_zone_boundary_cm-1": {"q = (0, 0, 1/2)": [47, 47, 56, 56, 85, 85, 134, 134, 142, 142, 151, 151, 153, 153, 166, 166, 175, 175, 179, 179, 181, 181, 189, 189, 195, 195, 204, 204, 215, 215, 230, 230, 251, 251, 307, 307], "q = (1, 0, 0) ≡ (0, 1, 0)": [79, 93, 96, 109, 111, 114, 123, 139, 141, 144, 150, 152, 153, 154, 154, 161, 164, 167, 168, 169, 174, 178, 185, 188, 190, 191, 194, 199, 205, 213, 213, 215, 250, 276, 301, 303], "q = (1/2, 1/2, 0)": [91, 93, 103, 103, 115, 125, 126, 127, 131, 135, 136, 141, 144, 148, 148, 159, 170, 175, 178, 179, 186, 188, 190, 191, 198, 203, 206, 209, 212, 212, 233, 240, 246, 257, 267, 278], "q = (1, 0, 1/2) ≡ (0, 1, 1/2)": [96, 96, 102, 102, 121, 121, 122, 122, 125, 125, 152, 152, 155, 155, 165, 165, 170, 170, 172, 172, 175, 175, 184, 184, 188, 188, 203, 203, 204, 204, 210, 210, 266, 266, 302, 302], "q = (1/2, 1/2, 1/2)": [98, 98, 107, 107, 114, 114, 120, 120, 130, 130, 140, 140, 150, 150, 160, 160, 167, 167, 181, 181, 187, 187, 190, 190, 199, 199, 205, 205, 216, 216, 241, 241, 246, 246, 274, 274]}, "dispersion_cm-1": {"(ζ, 0, 0)": {"ζ = 0": [0, 0, 0, 96, 96, 100, 113, 132, 133, 148, 152, 160, 161, 161, 165, 172, 172, 177, 177, 178, 184, 184, 185, 189, 193, 195, 199, 207, 211, 211, 216, 233, 243, 267, 299, 311], "ζ = 1/2*": [80, 86, 109, 112, 117, 128, 130, 133, 134, 136, 136, 138, 148, 153, 155, 161, 167, 167, 170, 185, 186, 187, 189, 192, 200, 202, 206, 207, 211, 220, 223, 247, 250, 255, 266, 274], "ζ = 1": [79, 93, 96, 109, 111, 114, 123, 139, 141, 144, 150, 152, 153, 154, 154, 161, 164, 167, 168, 169, 174, 178, 185, 188, 190, 191, 194, 199, 205, 213, 213, 215, 250, 276, 301, 303]}, "(0, ζ, 0)": {"ζ = 0": [0, 0, 0, 96, 96, 100, 113, 132, 133, 148, 152, 160, 161, 161, 165, 172, 172, 177, 177, 178, 184, 184, 185, 189, 193, 195, 199, 207, 211, 211, 216, 233, 243, 267, 299, 311], "ζ = 1/2*": [44, 47, 86, 98, 107, 112, 124, 133, 137, 149, 150, 153, 154, 159, 161, 163, 166, 172, 173, 174, 176, 176, 186, 190, 194, 199, 201, 202, 207, 212, 212, 221, 243, 273, 298, 310], "ζ = 1": [79, 93, 96, 109, 111, 114, 123, 139, 141, 144, 150, 152, 153, 154, 154, 161, 164, 167, 168, 169, 174, 178, 185, 188, 190, 191, 194, 199, 205, 213, 213, 215, 250, 276, 301, 303]}, "(0, 0, ζ)": {"ζ = 0": [0, 0, 0, 96, 96, 100, 113, 132, 133, 148, 152, 160, 161, 161, 165, 172, 172, 177, 177, 178, 184, 184, 185, 189, 193, 195, 199, 207, 211, 211, 216, 233, 243, 267, 299, 311], "ζ = 1/4*": [23, 29, 45, 72, 81, 116, 117, 128, 139, 150, 150, 154, 156, 159, 166, 170, 172, 176, 179, 179, 179, 183, 186, 189, 193, 197, 198, 209, 213, 216, 219, 232, 244, 262, 302, 310], "ζ = 1/2": [47, 47, 56, 56, 85, 85, 134, 134, 142, 142, 151, 151, 153, 153, 166, 166, 175, 175, 179, 179, 181, 181, 189, 189, 195, 195, 204, 204, 215, 215, 230, 230, 251, 251, 307, 307]}}, "density_of_states": {"bin_width_cm-1": 20, "percent_of_modes": [0, 0, 1, 2, 5, 6, 12, 15, 15, 16, 13, 4, 4, 3, 3, 1]}, "mean_frequency_cm-1": 173, "mean_frequency_by_element_cm-1": {"Zr": 137, "Cr": 190}, "debye_temperature_of_the_mean_frequency_K": 331, "widest_gap_cm-1": 0, "zero_point_energy_meV_per_atom": 32.1, "vibrational_free_energy_meV_per_atom": {"50 K": 32, "100 K": 29, "200 K": 12, "298 K": -16, "600 K": -144, "1000 K": -374}, "vibrational_entropy_J_per_K_mol_atoms": {"50 K": 2.2, "100 K": 9.4, "200 K": 22.6, "298 K": 31.7, "600 K": 48.5, "1000 K": 61.2}, "isochoric_heat_capacity_J_per_K_mol_atoms": {"50 K": 5.7, "100 K": 15.3, "200 K": 21.8, "298 K": 23.4, "600 K": 24.6, "1000 K": 24.8}, "isochoric_specific_heat_at_298_K_J_per_g_K": 0.36, "mean_on_site_force_constant_N_per_m": {"Zr": 108, "Cr": 119}, "rms_displacement_along_one_axis_at_298_K_Å": {"Zr": 0.08, "Cr": 0.079}, "rms_displacement_along_one_axis_at_0_K_Å": {"Zr": 0.039, "Cr": 0.044}, "rms_displacement_by_axis_at_298_K_Å": {"Zr": {"a": 0.08, "b": 0.08, "c": 0.079}, "Cr": {"a": 0.075, "b": 0.083, "c": 0.079}}}, "measured": ["Measured on Zr0.3333Cr0.6667 (alloy, P63/mmc): standard entropy 28.46 J/(mol K) (298 K, relaxation calorimetry from 1.8 K)."], "ground_state": {"method": "r²SCAN", "program": "dft", "energy_above_hull_meV_per_atom": 135, "magnetic_order": "ferrimagnetic"}, "notes_on_the_results": {"notes": ["The zone's boundary is listed only where a wave doubles the cell. The softest mode there has 54% of its kinetic energy on Cr and 46% on Zr, and moves the atoms mostly along b.", "The spectrum has no gap wider than 6 cm⁻¹.", "The remaining notes are on the crystal's structure and ground state.", "Its volume ends 7% larger than in the measured structure from which it began, which is beyond the usual error.", "The crystal's relaxation began in space group P6_3/mmc with 12 atoms in the primitive cell, and didn't keep that symmetry.", "Another structure of this formula, one from the Materials Project in space group I4_1/amd, lies 16 meV per atom below the crystal.", "A non-collinear magnetic order, of which none was calculated, is likely to be lower."]}, "run_times": {"this_property": ["r²SCAN single point, 75 runs (spin-polarised): from 55 s (12 atoms, 512 k-points) to 22 min (48 atoms, 128 k-points) on 16 vCPUs (Intel Xeon), summing to 12 h.", "phonopy, phonon spectrum and thermal properties from given force constants (12 atoms): 2 s on 4 vCPUs (Intel Xeon).", "phonopy, phonon density of states from given force constants (12 atoms): 1 s on 4 vCPUs (Intel Xeon).", "phonopy, phonon dispersion from given force constants (12 atoms): 1 s on 4 vCPUs (Intel Xeon).", "Together these used 193 vCPU-hours."]}}